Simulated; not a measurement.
{"formula": "Sc3Zr2Ag", "space_group": "P4/mmm", "property": "electric field gradients and quadrupole couplings", "method": {"name": "r²SCAN", "program": "dft", "known_error": "In our tests on 74 crystals, 83 quadrupole couplings of various elements lay typically 10% from the measured ones, and within 25% four times in five, though small ones can be far off."}, "notes": ["The gradients are for atoms at rest. Vzz is the tensor's principal value of largest size. A coupling is the size of eQVzz/h, for the isotope's tabulated quadrupole moment Q (Stone, IAEA, INDC(NDS)-0833, 2021). A site's number counts its element's sites in the structure's order."], "caution": "Some of these results are doubtful; see the notes after them.", "structure": {"cell": {"a": 3.238, "c": 12.881}, "sites": [["Sc", "1a", 0, 0, 0], ["Sc", "2g", 0, 0, 0.3512], ["Zr", "2h", 0.5, 0.5, 0.179], ["Ag", "1d", 0.5, 0.5, 0.5]], "relaxed_in": "r²SCAN", "starting_structure": "a calculated one from the Alexandria database"}, "values": {"sites": {"Sc1": {"Vzz_1e21_V_per_m2": -0.36, "asymmetry": 0.0, "Vzz_axis": "along c", "isotope": "45Sc", "quadrupole_coupling_size_MHz": 1.9, "highest_NQR_line_MHz": 0.407}, "Sc2": {"Vzz_1e21_V_per_m2": -0.25, "asymmetry": 0.0, "Vzz_axis": "along c", "isotope": "45Sc", "quadrupole_coupling_size_MHz": 1.36, "highest_NQR_line_MHz": 0.291}, "Zr": {"Vzz_1e21_V_per_m2": 0.78, "asymmetry": 0.0, "isotope": "91Zr", "quadrupole_coupling_size_MHz": 3.33, "highest_NQR_line_MHz": 1.0}, "Ag": {"Vzz_1e21_V_per_m2": -4.72, "asymmetry": 0.0}}}, "ground_state": {"method": "r²SCAN", "program": "dft", "energy_above_hull_meV_per_atom": 44, "magnetic_order": "none"}, "notes_on_the_results": {"notes": ["At Zr and Ag, a coarser mesh of k-points may change the gradient by up to a quarter, or by 0.04 × 10²¹ V/m² where it is small."]}, "run_times": {"this_property": ["r²SCAN single point with electric field gradients (6 atoms, 2,888 k-points): 11 s on 16 vCPUs (AMD EPYC).", "r²SCAN single point with electric field gradients (6 atoms, 1,350 k-points): 20 s on 4 vCPUs (AMD EPYC).", "Together these used 4.3 vCPU-minutes."]}}